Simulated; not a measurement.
{"formula": "Ca5Ta4O15", "space_group": "P-3c1", "property": "elastic stiffness", "method": {"name": "r²SCAN, from the stresses under strains of about 1% with the atoms relaxed, at 0 K", "program": "dft", "known_error": "In our tests of r²SCAN on semiconductors and insulators without moments, the bulk modulus was typically 6% from the measured one (167 crystals), and the shear modulus 4%, mostly too high (57)."}, "notes": ["The constants are the independent ones, in Voigt's notation, with x along a and y in the plane of a and b.", "The first three moduli are a polycrystal's, as Hill's means of Reuss's and Voigt's bounds, and they give the sound speeds and the Debye temperature. The hydrostatic bulk modulus is a single crystal's, in the limit of zero pressure. The minimum conductivity is Cahill's estimate of what vibrations alone would carry in the same solid fully disordered, at high temperature, and isn't the crystal's.", "An elastically stable crystal can still have unstable vibrations.", "The values leave out spin–orbit coupling.", "The remaining notes are on the crystal's structure and ground state.", "In a wide-gap oxide of Ti, V, Nb, Ta, Mo or W, the gap in r²SCAN is typically 0 to 15% below the measured edge of absorption, by our tests.", "With spin–orbit coupling a gap in r²SCAN is usually too narrow, so it needn't be nearer the real one than the gap without."], "caution": "The crystal's structure or ground state is in some doubt; see the notes after the results.", "values": {"bulk_modulus_GPa": 154, "shear_modulus_GPa": 73.4, "young_modulus_GPa": 190, "poisson_ratio": 0.29, "elastically_stable": true, "elastic_constants_GPa": {"C11": 276, "C12": 107, "C13": 100, "C33": 228, "C44": 64.2, "C14": 4.2}, "density_g_per_cm3": 6.39, "hydrostatic_bulk_modulus_GPa": 153, "bulk_modulus_bounds_GPa": [153, 155], "shear_modulus_bounds_GPa": [72.7, 74.1], "universal_anisotropy_index": 0.11, "bulk_over_shear_modulus": 2.1, "young_moduli_along_x_y_z_GPa": [215, 215, 176], "linear_compressibilities_along_x_y_z_per_TPa": [1.9, 1.9, 2.72], "longitudinal_sound_speed_km_per_s": 6.28, "transverse_sound_speed_km_per_s": 3.39, "mean_sound_speed_km_per_s": 3.78, "debye_temperature_K": 484, "minimum_lattice_thermal_conductivity_W_per_m_K": 1.3}, "structure": {"cell": {"a": 5.484, "c": 23.238}, "sites": [["Ca", "2b", 0, 0, 0], ["Ca", "4d", "1/3", "2/3", 0.1169], ["Ca", "4d", "1/3", "2/3", 0.2685], ["Ta", "4c", 0, 0, 0.1569], ["Ta", "4d", "1/3", "2/3", 0.4475], ["O", "6e", 0.5, 0, 0], ["O", "12g", 0.0734, 0.338, 0.1928], ["O", "12g", 0.0976, 0.3223, 0.9044]], "relaxed_in": "r²SCAN", "starting_structure": "a calculated one from the Materials Project"}, "ground_state": {"method": "r²SCAN", "program": "dft", "energy_above_hull_meV_per_atom": 59, "magnetic_order": "none"}, "notes_on_the_results": {"notes": ["The remaining notes are on the crystal's structure and ground state.", "Another structure of this formula, one built by analogy with a form of Sr₅Ta₄O₁₅, in space group P-3c1 too but with its atoms arranged differently, lies 57 meV per atom below the crystal.", "The ground state's band edges weren't searched for again with spin–orbit coupling, so its gap with that may be too wide."]}, "run_times": {"this_property": ["r²SCAN relaxation in a fixed cell for the elastic constants, 4 runs (48 atoms, 36 k-points, 6 steps): 93 s to 4.3 min each on 4 vCPUs, summing to 13 min.", "r²SCAN relaxation in a fixed cell for the elastic constants (48 atoms, 36 k-points, 4 steps): 3 s on one H100 GPU.", "Together these used 53 vCPU-minutes and 3 s of an H100."]}}